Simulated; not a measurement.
{"formula": "Cs3Cr2SnCl9", "space_group": "C2", "property": "refractive index and optical absorption", "method": {"name": "r²SCAN+U+rVV10 by independent particles, moved to HSE06's gap, without excitons, local fields, phonons or spin–orbit coupling", "program": "dft", "known_error": "We have no test on magnets, and in our tests on 54 other crystals with direct gaps over 1.2 eV, it missed the refractive index measured below the gap by 3% on average."}, "notes": ["The onsets share the error of HSE06's gap. In our tests on 44 magnetic insulators of 3d metals, HSE06 missed the measured gap, mostly an edge of absorption, by 0.7 eV on average, and was usually too wide.", "Coordinates of k are in the reciprocal axes of the conventional cell.", "The remaining notes are on the crystal's structure and ground state.", "In our tests on five chlorides and bromides, the gap in r²SCAN with a U was up to 1.5 eV too narrow.", "r²SCAN+U+rVV10 can choose the wrong magnetic order, or give one to a crystal that really has none.", "With a U, an order of the d orbitals can distort a crystal far more than it really does."], "caution": "Some of these results are doubtful; see the notes after them.", "values": {"refractive_index_at_long_wavelengths": 1.93, "electronic_permittivity": 3.72, "refractive_index_at_589_nm": 2.13, "refractive_index_at_589_nm_by_polarisation": {"at 19° from a": 2.07, "along b": 2.11, "at 17° from c": 2.19}, "birefringence_at_long_wavelengths": 0.022, "birefringence_at_589_nm": 0.129, "abbe_number": null, "onset_of_direct_absorption_at_1_per_μm_eV": 2.18, "onset_above_band_gap_eV": 0.06, "onset_of_direct_absorption_at_10_per_μm_eV": 2.72, "direct_absorption_at_589_nm_per_μm": 0, "efficiency_of_an_ideal_solar_cell_0.5_μm_thick_by_direct_absorption_percent": 17.9}, "structure": {"cell": {"a": 12.617, "b": 7.442, "c": 9.093, "beta": 92.01}, "sites": [["Cs", "2a", 0, 0, 0], ["Cs", "4c", 0.1671, 0.4988, 0.6693], ["Cr", "4c", 0.165, 0.5001, 0.153], ["Sn", "2b", 0, 0.0014, 0.5], ["Cl", "2a", 0, 0.5047, 0], ["Cl", "4c", 0.0818, 0.7538, 0.3355], ["Cl", "4c", 0.0904, 0.2756, 0.3046], ["Cl", "4c", 0.179, 0.0009, 0.6848], ["Cl", "4c", 0.2417, 0.7308, 0.008]], "relaxed_in": "r²SCAN+U+rVV10 (U = 1 eV on Cr)", "starting_structure": "a calculated one from the Alexandria database"}, "ground_state": {"method": "r²SCAN+U+rVV10", "program": "dft", "energy_above_hull_meV_per_atom": 21, "magnetic_order": "ferromagnetic", "kind_of_order_is_decided_in_this_method": false}, "notes_on_the_results": {"notes": ["Every transition is moved up by 1.40 eV, which makes the least direct gap 2.13 eV, as in HSE06. That is also its band gap, to within 0.02 eV.", "The transition across r²SCAN+U+rVV10's least direct gap, at the zone-boundary point k = (1, 0, −0.5), is weak: its Kane energy 2|p|²/m is 0.30 eV, as a mean over polarisations. The first transition at that point whose mean Kane energy is 1 eV or more lies 1.18 eV higher.", "Some polarisation reaches 1 per μm at 2.13 eV, and at 2.38 eV all of them do, a spread of 0.25 eV. The first polarisation lies at 10° from c and the last along a, 78° apart.", "Up to 9 eV, the mean ε₂, smoothed by 0.1 eV, has 7 peaks, of which the lowest in energy and the most prominent are 2.0 at 2.8 eV, 2.5 at 5.9 eV, 2.3 at 7.3 eV and 2.8 at 8.6 eV.", "The mean index rises by 0.1675 from 656 to 486 nm, for an Abbe number of 6.7, which doesn't count, since the crystal absorbs at or near those wavelengths.", "Sunlight (AM1.5G) offers 12.2 mA/cm² above the band gap of 2.12 eV, of which a film 500 nm thick on a mirror, with no reflection at its front, absorbs 10.7. With only the radiative loss of a perfect absorber with that gap, a film's efficiency would be 17.9%. That is as uncertain as the absorption near the edge.", "The shift exceeds the gap that it corrects, so the strength of the absorption near the edge is uncertain. Where that absorption is strong, the index is uncertain too, even at long wavelengths. In a magnet one shift for all transitions is crude, and those within an ion's own shell, which colour many such crystals, are missing.", "The remaining notes are on the crystal's structure and ground state.", "The crystal's relaxation began in space group P-3m1 with 15 atoms in the primitive cell, and didn't keep that symmetry.", "The magnetic order is undecided, since the lowest states are too close to rank with confidence."]}, "run_times": {"this_property": ["HSE06 single point with band energies (15 atoms, 18 k-points, bands at 6 k-points, spin-polarised): 1.9 min on 16 vCPUs (Intel Xeon).", "r²SCAN+U+rVV10 single point with independent-particle optics (15 atoms, 84 k-points, 42-point k-mesh for the optics, 156 bands, k·p interpolation between the k-points, spin-polarised): 1.9 min on 16 vCPUs (Intel Xeon).", "r²SCAN+U+rVV10 single point with independent-particle optics (15 atoms, 84 k-points, 1 k-point for the optics, 34 empty bands, spin-polarised): 93 s on 16 vCPUs (Intel Xeon).", "Together these used 86 vCPU-minutes."]}}